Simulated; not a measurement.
{"step": "SiF2CH3* → SiFCH3* + F*", "face": "TaSi₂(10-12)", "about": "Part of a network of reactions for the thermal atomic layer deposition of TaSi2 on itself. The slab was cut from the crystal at rev-vdW-DF2's lattice (a = 4.800, c = 6.586 Å), and is 7.6 Å thick, with its lowest 52% of atoms held and Si outermost. In rev-vdW-DF2 it had the lowest surface energy of 24 endings of 6 low-index faces that aren't polar, each in its smallest cell, at chemical potentials midway between those of the film's equilibria with its two neighbouring solids. In rev-vdW-DF2's tests of this slab with Cl, CO and an adatom, a finer k-mesh than the energies' moved an energy of adsorption by up to 0.009 eV (0.6%), a wider cell (where the site was the same) by 0.01 eV (0.7%), and more held layers by 0.06 eV (3.8%), where the percentages are of those energies' mean size.", "method": "Plane-wave PAW DFT in our DFT code. rev-vdW-DF2 made the structures and vibrations, from starts that learned potentials proposed, and r²SCAN+rVV10, optB88-vdW and RPBE are single points on those structures. optB88-vdW is close kin to rev-vdW-DF2, so their agreement shows little, and RPBE has no dispersion, so it binds large fragments too weakly. A star marks what is adsorbed. Each fragment is alone in its cell on a clean face, where a film that grows is crowded and rough. Energies are electronic, with no zero-point energy unless they say so. The slab is Ta27Si60, with its lowest 45 atoms held, in a cell of 1.53 nm² by 25 Å, with a dipole correction. Its k-mesh is 2×2 shifted for structures and 3×3 shifted for energies, which are extrapolated from a Gaussian smearing of 0.2 eV. Each energy had a search for lower electronic states. rev-vdW-DF2's also tested for a magnet, and the other methods have spin only where it found one. Wavenumbers are with the slab held still, so by the reduced mass the stretch of a bond to one of its atoms is too low, by up to about half where that atom is much the lighter. Reactants and products are each at their lowest found, and apart, from runs that aren't among those timed here. Atoms count as bonded within 1.22 times the sum of their covalent radii plus 0.1 Å, and hollows of different stacking aren't told apart.", "search": "The learned potential PET-MAD began 18 scans and 40 guesses with the bonds half made, and refined the lowest, which it also tried at 24 other places. Another learned potential climbed from 32 copies of the lowest tops. DFT tried 3 of the lowest paths, and a lower one may exist. Moves between sites and conformers are taken to be faster than the step. One calculator jumped between all these structures, which is the likely cause of any warning on its trajectory's energy.", "known_errors": ["Against 15 barriers of small molecules on Ru, Rh, Ir and NiAl, derived from measurements (three are those of functionals that match molecular beams, one of them RPBE), the mean absolute error was 0.41 eV (46% of the mean size) in rev-vdW-DF2, 0.50 (55%) in r²SCAN+rVV10, 0.35 (39%) in optB88-vdW and 0.16 (18%) in RPBE. On average rev-vdW-DF2 put the 7 from the gas 0.56 eV (77%) too low, the 5 splittings on the surface 0.29 eV (31%) too low and the 3 recombinations 0.28 eV (22%) too high. In rev-vdW-DF2, 29 differences between them of over 0.2 eV (0.87 on average) were 58% off, and 86% had the right sign. So rev-vdW-DF2 missed our pass mark (0.2 eV and 25%, with differences under 50% off and 85% right in sign). RPBE met it. Trends between faces are barely tested. No measured case had a halogen, a precursor or a large ligand, or was on Mo or a silicide.", "A random 162 steps were searched again on PET-MAD alone, about three times as hard and from another seed. In rev-vdW-DF2 its top was over 0.1 eV lower (about 14% of a typical barrier) in 24, and that much higher in 11. Only 10 of the lower ones were converged saddles that lead to the products, and those were at most 0.5 eV lower.", "As a test of the program alone, VASP made r²SCAN+rVV10 single points on the same structures for 1099 steps of smaller fragments without spin. Its barriers differed from our DFT code's by a mean 0.004 eV (0.6% of their mean size), and by at most 0.03."], "outcome": "The top is a saddle that was converged on DFT's forces, with a negative curvature along its mode. DFT relaxations from its two sides gave the structures before and after it. Those could stop at 0.05 eV/Å, so either may be a shelf and no true minimum.", "top_above_the_reactants_eV": {"rev-vdW-DF2": 0.13, "r²SCAN+rVV10": 0.18, "optB88-vdW": 0.21, "RPBE": 0.23, "range": "0.10 eV, 53% of their mean size (0.08 eV without RPBE)"}, "reaction_energy_eV": {"rev-vdW-DF2": 0.29, "r²SCAN+rVV10": 0.38, "optB88-vdW": 0.34, "RPBE": 0.25, "range": "0.13 eV, 41% of their mean size (0.09 eV without RPBE)", "signs": "agree"}, "rates": {"about": "By transition-state theory, at kT/h over the highest in free energy of the top and the two sides, with no tunnelling, diffusion or count of equivalent paths. Where two fragments meet, a constant is per site, and is to be multiplied by both coverages. The adsorbate's atoms vibrate harmonically on a rigid slab, with imaginary modes and those under 50 cm⁻¹ raised to that, which understates the entropy of what is loosely bound.", "°C": [200, 300, 400], "forward": {"rev-vdW-DF2_zero_point_change_to_the_top_eV": -0.03, "rev-vdW-DF2_prefactor_over_the_top_at_300_°C_per_s": "1.4e+12", "log10_rate_constant_per_s": {"rev-vdW-DF2": [10.0, 10.6, 11.0], "r²SCAN+rVV10": [9.0, 9.8, 10.3], "optB88-vdW": [9.5, 10.1, 10.6], "RPBE": [10.0, 10.4, 10.7], "range": [1.0, 0.8, 0.7], "range_without_RPBE": [1.0, 0.8, 0.7]}}, "backward": {"rev-vdW-DF2_zero_point_change_to_the_top_eV": -0.01, "rev-vdW-DF2_prefactor_over_the_top_at_300_°C_per_s": "2.1e+12", "log10_rate_constant_per_s": {"rev-vdW-DF2": [13.0, 13.1, 13.1], "r²SCAN+rVV10": [13.0, 13.1, 13.1], "optB88-vdW": [13.0, 13.1, 13.1], "RPBE": [12.6, 12.6, 12.5], "range": [0.4, 0.5, 0.6], "range_without_RPBE": [0.0, 0.0, 0.0]}}}, "in_rev-vdW-DF2": {"apart": {"SiF2CH3*": "Si to 1 Si", "SiFCH3*": "Si to 1 Si and 1 Ta", "F*": "F to 1 Si"}, "along_the_path": {"before": {"eV_against_the_top_on_the_structures_mesh": 0.0, "parting_Si5–F7_Å": 1.99, "bonded": "Si to 1 Si and 1 Ta; F to 1 Si"}, "top": {"eV_against_the_top_on_the_structures_mesh": 0.0, "parting_Si5–F7_Å": 2.14, "bonded": "Si to 1 Si and 1 Ta; F to 1 Si"}, "after": {"eV_against_the_top_on_the_structures_mesh": -0.09, "parting_Si5–F7_Å": 3.13, "bonded": "Si to 1 Si and 1 Ta; F to 1 Si"}}, "at_the_top": {"bonds_to_the_slab_Å": {"Si5–Ta(s)": [2.56], "Si5–Si(s)": [2.7], "F7–Si(s)": [1.74]}, "own_bonds_Å": {"C1–H2": 1.1, "C1–H3": 1.1, "C1–H4": 1.1, "C1–Si5": 1.86, "Si5–F6": 1.62, "Si5–F7": 2.14}, "bader_charge_e": -0.7, "bader_charges_e": {"C1": -0.74, "H2": 0.04, "H3": 0.02, "H4": 0.03, "Si5": 1.69, "F6": -0.86, "F7": -0.88}, "work_function_eV": {"clean": 4.94, "with_it": 4.88}, "d_band_centre_of_the_bonded_atoms_when_clean_eV": 0.62, "largest_move_of_a_slab_atom_Å": 0.14, "wavenumbers_cm-1": "27 59 81 97 150 156 183 200 242 317 475 687 739 762 832 1231 1388 1388 2936 3017 3026", "structure_Å": "C1 0.00 0.00 2.77; H2 0.25 -0.67 3.60; H3 0.90 0.21 2.17; H4 -0.36 0.95 3.18; Si5 -1.33 -0.78 1.72; F6 -2.39 -1.34 2.81; F7 -0.26 -2.63 1.69; Ta(s) -1.99 -0.64 -0.75; Si(s) -0.41 -2.60 -0.05"}}, "notes": ["In rev-vdW-DF2, r²SCAN+rVV10, optB88-vdW the top lies below the reactants or the products, so the barrier is only the rise to the higher of those."], "doubts": ["Some of these results are doubtful; see the notes after them."], "notes_on_the_results": {"doubts": ["On a rigid slab the saddle has no imaginary mode, so its lowest one is left out of the rates.", "The minimum just after the top lies 0.21 eV below the products apart, so the way back from there is that much higher."]}, "run_times": ["a search for a fragment's poses with the learned potential PET-MAD (94 atoms): 563 s on 16 vCPUs (Intel Xeon).", "a search for a step's saddles with the learned potential PET-MAD (94 atoms): 1,287 s on 16 vCPUs (AMD EPYC).", "rev-vdW-DF2 search for a saddle and its ends in our DFT code, with the learned potential PET-MAD choosing the steps, 2 runs (94 atoms): 412 to 975 s each on 16 vCPUs (AMD EPYC, Intel Xeon).", "rev-vdW-DF2 relaxation of a slab in our DFT code (87 atoms): 36 s on 16 vCPUs (AMD EPYC).", "rev-vdW-DF2 single point on a slab in our DFT code, with a search for lower electronic states, 3 runs (87 to 94 atoms): 24 to 334 s each on 16 vCPUs (AMD EPYC).", "r²SCAN+rVV10 single point on a slab in our DFT code, with a search for lower electronic states, 2 runs (87 to 94 atoms): 135 to 188 s each on 16 vCPUs (AMD EPYC).", "optB88-vdW single point on a slab in our DFT code, with a search for lower electronic states, 2 runs (87 to 94 atoms): 43 to 158 s each on 16 vCPUs (AMD EPYC, Intel Xeon).", "RPBE single point on a slab in our DFT code, with a search for lower electronic states, 2 runs (87 to 94 atoms): 48 to 74 s each on 16 vCPUs (AMD EPYC).", "searches for saddles and their ends with a learned potential, and not DFT (94 atoms): 20 s on one shared H100.", "rev-vdW-DF2 force constants of an adsorbate by finite differences in our DFT code, 2 runs (94 atoms): 376 to 933 s each on 16 vCPUs (AMD EPYC, Intel Xeon)."]}